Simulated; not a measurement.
{"formula": "Mg2Pd3In5", "space_group": "Cmc2_1", "property": "relaxed structure and formation energy", "method": {"name": "r²SCAN", "program": "dft", "known_error": "On alloys and other crystals with few anions or none in our tests, it missed measured formation enthalpies by 0.05 eV per atom and volumes by 1.5% on average. Its competing phases and elements may have used any of our builds. Put on one zero, their energies agreed within 0.13 meV per atom in nine of ten, but about one magnetic run in fifty ended in another state."}, "notes": ["A learned potential took the relaxation's first steps, and DFT finished it. No distortion of lower symmetry was looked for, except any that an order of spins or orbitals brings, so the crystal may be unstable against one.", "The hull is built from a list of measured and predicted phases of these elements, in the same method. Most of those were relaxed by a learned potential and then loosely by DFT, which in a few left the potential's cell as it was.", "In our tests the cohesive energies of 22 transition metals missed by 0.4 eV per atom on average, and a compound carries its elements' errors in proportion.", "The states at the Fermi level are averaged over about 0.1 eV.", "A label such as Mg1 counts that element's sites, in the structure's order.", "The formation energy is relative to hcp Mg, fcc Pd (ferromagnetic in r²SCAN, unlike the real metal; the moments lower that metal by about 10 meV per Pd atom) and tetragonal In.", "Our list of phases has no other structure of this formula, so none was compared."], "structure": {"cell": {"a": 4.494, "b": 29.205, "c": 6.189}, "sites": [["Mg", "4a", 0, 0.017, 0], ["Mg", "4a", 0, 0.3492, 0.0885], ["Pd", "4a", 0, 0.1132, 0.7954], ["Pd", "4a", 0, 0.2888, 0.7544], ["Pd", "4a", 0, 0.4635, 0.7731], ["In", "4a", 0, 0.0876, 0.3685], ["In", "4a", 0, 0.2028, 0.9836], ["In", "4a", 0, 0.2148, 0.4891], ["In", "4a", 0, 0.374, 0.5745], ["In", "4a", 0, 0.4464, 0.218]], "relaxed_in": "r²SCAN", "before_relaxation": {"source": "a calculated one from the Alexandria database", "space_group": "Cmc2_1", "cell": {"a": 4.407, "b": 30.255, "c": 6.296}, "sites": [["Mg", "4a", 0, 0.0172, 0], ["Mg", "4a", 0, 0.3461, 0.0938], ["Pd", "4a", 0, 0.1141, 0.7945], ["Pd", "4a", 0, 0.2922, 0.7425], ["Pd", "4a", 0, 0.4687, 0.7814], ["In", "4a", 0, 0.0867, 0.3721], ["In", "4a", 0, 0.2018, 0.9672], ["In", "4a", 0, 0.2196, 0.4814], ["In", "4a", 0, 0.3772, 0.5837], ["In", "4a", 0, 0.4438, 0.2134]]}}, "values": {"formation_energy_eV_per_atom": -0.425, "energy_above_hull_meV_per_atom": 64, "cohesive_energy_eV_per_atom": 3.2, "band_gap_eV": 0.0, "states_at_fermi_level_per_eV_per_atom": 0.36, "unenhanced_sommerfeld_coefficient_mJ_per_K2_per_mol_of_atoms": 0.84, "density_g_per_cm3": 7.7, "volume_Å3_per_atom": 20.31, "magnetic_order": "none", "dimensions_of_bonding": 3, "is_polar": true, "nearest_neighbours_Å": {"Pd–In": 2.65, "Mg–Pd": 2.72}, "neighbours": {"Mg1": "5 Pd (2 at 2.87 and 3 at 3.08 Å), 6 In at 3.04 to 3.33 Å and 2 Mg at 3.25 Å", "Mg2": "3 Pd (1 at 2.72 and 2 at 2.81 Å) and 9 In at 2.95 to 3.65 Å", "Pd1": "6 In at 2.75 to 2.88 Å and 3 Mg (2 at 2.81 and 1 at 3.08 Å)", "Pd2": "7 In at 2.68 to 2.88 Å and 1 Mg at 2.72 Å", "Pd3": "5 In at 2.65 to 2.89 Å and 4 Mg (2 at 2.87 and 2 at 3.08 Å)", "In1": "3 Pd (1 at 2.75 and 2 at 2.76 Å), 4 Mg (1 at 3.07, 1 at 3.16 and 2 at 3.21 Å) and 4 In (2 at 3.10 and 2 at 3.27 Å)", "In2": "4 Pd (2 at 2.81, 1 at 2.87 and 1 at 2.88 Å), 6 In at 3.08 to 3.29 Å and 2 Mg at 3.65 Å", "In3": "3 Pd (2 at 2.68 and 1 at 2.71 Å), 2 Mg at 2.99 Å and 4 In (1 at 3.08, 1 at 3.15 and 2 at 3.29 Å)", "In4": "4 Pd (1 at 2.72, 2 at 2.86 and 1 at 2.89 Å), 5 In (1 at 3.06, 2 at 3.10 and 2 at 3.22 Å) and 2 Mg at 3.09 and 3.26 Å", "In5": "4 Pd (1 at 2.65, 1 at 2.80 and 2 at 2.88 Å), 5 Mg (1 at 2.95, 2 at 3.04 and 2 at 3.33 Å) and 3 In (1 at 3.06 and 2 at 3.27 Å)"}, "shortest_distances_of_other_pairs_Å": {"Pd–Pd": 3.76}, "lowest_mixture_of_other_formulas": [{"formula": "Pd3In7", "space_group": "Im-3m", "share_of_atoms": 0.368, "formation_energy_eV_per_atom": -0.458, "structure_is_from": "the Materials Project"}, {"formula": "MgPd2In2", "space_group": "P-3m1", "share_of_atoms": 0.342, "formation_energy_eV_per_atom": -0.617, "structure_is_from": "Alexandria"}, {"formula": "Mg5Pd2In4", "space_group": "Pbam", "share_of_atoms": 0.289, "formation_energy_eV_per_atom": -0.38, "structure_is_from": "Alexandria"}], "energy_above_that_mixture_meV_per_atom": 64}, "notes_on_the_results": {"notes": ["No lower state came from starting with parallel spins."]}, "run_times": {"relaxation_and_ground_state": ["The learned potential PET-MAD, first guess at the structure, which DFT may not use (20 atoms): 13 s on 4 vCPUs (AMD EPYC).", "r²SCAN single point, 2 runs (20 atoms): 59 s (20 k-points, spin-polarised) and 68 s (100 k-points, light settings) on 4 vCPUs (Intel Xeon).", "r²SCAN single point, 3 runs (20 atoms): from 30 s (100 k-points, spin-polarised, light settings) to 57 s (336 k-points) on 16 vCPUs (Intel Xeon), summing to 1.9 min.", "r²SCAN relaxation (20 atoms, 100 k-points, 7 steps): 52 s on 16 vCPUs (Intel Xeon).", "r²SCAN single point with band energies (20 atoms, 189 k-points, bands at 134 k-points): 1.8 min on 16 vCPUs (Intel Xeon).", "Together these used 82 vCPU-minutes."]}}